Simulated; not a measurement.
{"material": "rutile TiO₂ with 1 Be for Ti and 2 F for O in 16 formula units, in the lowest arrangement found, stress-free", "wanted": "its energy against competing phases", "series": ["rutile TiO₂ with 1 Be for Ti in 16 formula units, made neutral, in the lowest arrangement found, stress-free: what makes it neutral changes", "rutile TiO₂ with 1 M for Ti and 2 F for O in 16 formula units, in the lowest arrangement found, stress-free: M changes", "rutile TiO₂ with n times 1 Be for Ti and 2 F for O, in the lowest arrangement found, stress-free: the share changes"], "method": "Plane-wave PAW DFT in VASP 6.6.1 (a patched build, r10), at 0 K and without spin, in a neutral periodic cell, Ti₁₅BeO₃₀F₂. It has a cutoff of 600 eV, mostly the GW potentials, a correction for Pulay stress, and 8 k-points, moved a quarter of a step off Γ. The learned potential PET-MAD relaxed all 88 distinct arrangements of the added and missing atoms. It then searched for distortions from 222 shaken starts, and PBEsol relaxed its lowest 6 minima and went on from the lowest. The arrangements had two searches, of which the second and longer favoured symmetric ones, and replaced the first only if PBEsol put it 3 meV per formula unit lower. Each functional relaxed the atoms and the lattice itself, and went on downhill wherever a vibration at Γ was unstable, alone or with a strain, whose stiffness was taken from the learned potential. So only distortions with this cell's period were tried. Each other phase has its own search and relaxations, in a cell and on a k-mesh of its own. The α-PbO₂-type cell had no test of its vibrations in DFT. HSE06's energies are for the r²SCAN+rVV10 structures, as PBEsol's on a fine k-mesh plus the hybrid's change from it on a coarse one.", "definitions": "A formula unit is that of the undoped host, TiO₂, with its share of any added or missing atoms. Energies have no zero-point or thermal part, and no surfaces. A cell's framework is the bonds of the cations on Ti's sites, up to 1.3 times each one's mean length. The cell counts as its phase while it keeps most of the ideal framework's bonds, gains few others, and keeps roughly its shape, so it may be tilted, distorted, or rebuilt around a dopant. Coordinations are Hoppe's effective ones.", "known_errors": ["Against measurements, where the first method is judged by marks that were set beforehand.", "The enthalpy from undoped rutile to anatase, brookite and α-PbO₂-type TiO₂, in r²SCAN+rVV10, PBEsol, the LDA and HSE06: 3 changes are off by 169%, 287%, 240% and 305% of their mean size (mark 50%); the sign is right in 0, 0, 0 and 0 of 3 (mark 100%). That misses.", "Every method here puts undoped anatase, brookite and α-PbO₂-type TiO₂ below rutile, though all three are measured to lie above it.", "In four cases, finer k-meshes moved these energies by up to 1.5 meV per formula unit (6% of that difference), and HSE06's by up to 4 meV (1% of that one).", "A doped cell is one arrangement, and not an average over them. So the arrangement, and the cell's shape, can decide the sign of a change, and of a trend with the share.", "The learned potential slightly favours polar forms. Of the first 135 cells that were searched again from another seed, two ended lower, by 1 and 4 meV per formula unit. "], "doubts": ["Some of these results are doubtful; see the notes after them."], "the anatase phase's energy over the rutile one's, in meV per formula unit": {"r²SCAN+rVV10": 22.8, "PBEsol": -28.7, "LDA": -5.8, "HSE06": -55.5, "methods_agree_on_the_sign": "no"}, "the α-PbO₂-type phase's energy over the rutile one's, in meV per formula unit": {"r²SCAN+rVV10": -10.8, "PBEsol": -4.8, "LDA": -14.3, "HSE06": 8.7, "methods_agree_on_the_sign": "no"}, "changes": {"from": "rutile TiO₂, stress-free", "the anatase phase's energy over the rutile one's, in meV per formula unit": {"r²SCAN+rVV10": 27.1, "PBEsol": 34.1, "LDA": 28.8, "HSE06": 35.8, "methods_agree_on_the_sign": "yes"}, "the α-PbO₂-type phase's energy over the rutile one's, in meV per formula unit": {"r²SCAN+rVV10": 15.8, "PBEsol": 17.6, "LDA": 14.2, "HSE06": 14.9, "methods_agree_on_the_sign": "yes"}}, "each_phase_in_r²SCAN+rVV10": {"rutile": {"space_group": "P1", "a_b_c_A": [4.576, 4.624, 2.945], "volume_per_formula_unit_A3": 31.16, "mean_bond_A_and_coordination": {"Ti": [1.943, 5.8], "Be": [1.637, 3.7]}, "framework's_bonds": {"ideal": 96, "lost": 3, "new": 1}, "largest_shift_from_an_ideal_site_A": 1.5, "HSE06_gap_eV": 3.49}, "anatase": {"space_group": "P1", "a_b_c_A": [3.771, 3.775, 9.503], "volume_per_formula_unit_A3": 33.82, "mean_bond_A_and_coordination": {"Be": [1.569, 3.0], "Ti": [1.941, 5.9]}, "framework's_bonds": {"ideal": 96, "lost": 3, "new": 0}, "largest_shift_from_an_ideal_site_A": 0.74, "HSE06_gap_eV": 3.68}, "α-PbO₂-type": {"space_group": "P1", "a_b_c_A": [4.534, 5.505, 4.886], "volume_per_formula_unit_A3": 30.49, "mean_bond_A_and_coordination": {"Ti": [1.936, 5.5], "Be": [1.648, 3.8]}, "framework's_bonds": {"ideal": 96, "lost": 3, "new": 1}, "largest_shift_from_an_ideal_site_A": 1.24, "HSE06_gap_eV": 4.27}}, "notes_on_the_results": {"doubts": ["The rutile cell is partly rebuilt, since its framework has 1 bond that the ideal phase lacks.", "The α-PbO₂-type cell is partly rebuilt, since its framework has 1 bond that the ideal phase lacks."]}, "run_times": ["a search with the learned potential PET-MAD, 3 runs (48 atoms): 273 to 448 s each on 16 vCPUs (AMD EPYC, Intel Xeon).", "a search with the learned potential PET-MAD, 3 runs (48 atoms): 347 to 580 s each on 32 vCPUs (AMD EPYC, Intel Xeon).", "PBEsol relaxation in VASP, 21 runs (48 atoms): 135 to 1,113 s each on 32 vCPUs (AMD EPYC, Intel Xeon).", "PBEsol forces on displaced atoms in VASP, 35 runs (48 atoms): 1,025 to 3,574 s each on 32 vCPUs (AMD EPYC, Intel Xeon).", "r²SCAN+rVV10 relaxation in VASP, 5 runs (48 atoms): 455 to 1,822 s each on 32 vCPUs (AMD EPYC, Intel Xeon).", "PBEsol permittivity and Born charges by perturbation theory in VASP, 3 runs (48 atoms): 1,471 to 2,670 s each on 32 vCPUs (AMD EPYC, Intel Xeon).", "r²SCAN+rVV10 forces on displaced atoms in VASP, 18 runs (48 atoms): 715 to 2,129 s each on 32 vCPUs (AMD EPYC, Intel Xeon).", "r²SCAN+rVV10 relaxation under constant forces in VASP, 4 runs (48 atoms): 1,216 to 2,456 s each on 32 vCPUs (AMD EPYC).", "r²SCAN+rVV10 levels on a fine mesh in VASP (48 atoms): 1,509 s on 32 vCPUs (AMD EPYC).", "PBEsol relaxation under constant forces in VASP, 2 runs (48 atoms): 1,092 to 1,284 s each on 32 vCPUs (AMD EPYC).", "PBEsol levels on a fine mesh in VASP, 4 runs (48 atoms): 730 to 1,212 s each on 32 vCPUs (AMD EPYC).", "LDA relaxation in VASP, 3 runs (48 atoms): 254 to 781 s each on 32 vCPUs (AMD EPYC).", "LDA forces on displaced atoms in VASP, 10 runs (48 atoms): 218 to 1,575 s each on 32 vCPUs (AMD EPYC, Intel Xeon).", "LDA permittivity and Born charges by perturbation theory in VASP (48 atoms): 2,079 s on 32 vCPUs (AMD EPYC).", "LDA relaxation under constant forces in VASP, 2 runs (48 atoms): 500 to 755 s each on 32 vCPUs (AMD EPYC).", "LDA levels on a fine mesh in VASP (48 atoms): 463 s on 32 vCPUs (Intel Xeon).", "HSE06 single point in VASP, 3 runs (48 atoms): 1,154 to 1,533 s each on 32 vCPUs (AMD EPYC, Intel Xeon).", "dielectric-dependent hybrid single point in VASP (48 atoms): 1,711 s on 32 vCPUs (AMD EPYC)."]}